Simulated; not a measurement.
{"formula": "SrRuO4", "space_group": "I4_1/amd", "property": "orbital make-up of the electronic states", "method": {"name": "r²SCAN, with Löwdin's projections of the states", "program": "our DFT code", "known_error": "In our tests on 61 crystals, our DFT code and VASP agreed within 0.05 eV on a centre and 1 point on a share nine times in ten, but another choice of orbitals often changes a share by 10 to 60% of itself, and typically moves a centre by 0.1 eV, or by 0.3 for an early metal's d and 0.7 for a metal's p."}, "notes": ["Our DFT code projects the states on free atoms' orbitals, made orthogonal by Löwdin's method, and our own script averages over energy, so counts and shares are approximate.", "A shell's centre is the mean energy of the middle 80% of its filled states, over all its element's atoms, and its marks are the means around their 10% and 90% points. Its count includes its share of the bonds, so a formally empty shell has one too.", "What a shell has below the lowest energy that is counted, as in the 2s bands of N, O and F, is left out, so its count can be short.", "Energies are from the valence-band top, and states are counted down to −12 eV. A shell may have gaps between its marks, so its centre is a mean and needn't be a level. Weight in a distant band can pull a mark far out, and the centre too.", "The shares of the highest filled and the lowest empty state are means over any states that are degenerate with them. Those within 0.3 eV can differ, since a flatter band nearby can outweigh that state.", "The rest of the states lies in shells that aren't named, such as most elements' outer s, or in no orbital, as between the atoms. Most metals' empty p shells aren't projected on, so their neighbours' counts and shares take in part of that weight.", "The empty d shell of Sr is projected on for the shares, and not for the counts.", "The d shell of Sr is wide enough to take in part of the neighbours' states, so its weight in the filled states can be too high.", "The remaining notes are on the crystal's structure and ground state.", "r²SCAN can choose the wrong magnetic order, or give one to a crystal that really has none."], "caution": "The crystal's structure or ground state is in some doubt; see the notes after the results.", "values": {"filled_shells": {"Ru 4d": {"electrons_per_atom": 5.4, "centre_eV": -5.79, "lower_mark_eV": -6.8, "upper_mark_eV": -1.1}, "O 2p": {"electrons_per_atom": 4.8, "centre_eV": -3.83, "lower_mark_eV": -6.4, "upper_mark_eV": -1.8}}, "shares_within_0.3_eV_of_the_valence_band_top_percent": {"O 2p": 56, "Ru 4d": 38, "Sr 4d": 2, "the rest": 3}, "shares_within_0.3_eV_of_the_conduction_band_bottom_percent": {"Ru 4d": 49, "O 2p": 45, "Sr 4d": 3, "the rest": 3}, "shares_of_the_highest_filled_state_percent": {"O 2p": 58, "Ru 4d": 37, "Sr 4d": 2, "the rest": 3}, "shares_of_the_lowest_empty_state_percent": {"Ru 4d": 47, "O 2p": 46, "Sr 4d": 6, "the rest": 1}}, "structure": {"origin_choice": 2, "cell": {"a": 7.677, "c": 6.76}, "sites": [["Sr", "4a", 0, 0.75, 0.125], ["Ru", "4b", 0, 0.25, 0.375], ["O", "16h", 0, 0.0707, 0.2106]], "relaxed_in": "r²SCAN", "starting_structure": "a calculated one from the Alexandria database"}, "ground_state": {"method": "r²SCAN", "program": "our DFT code", "energy_above_hull_meV_per_atom": 28, "magnetic_order": "antiferromagnetic"}, "notes_on_the_results": {"notes": ["The remaining notes are on the crystal's structure and ground state.", "The crystal lies 28 meV per atom above another structure of this formula, one from our own calculations in space group I4_1/a.", "Without a U, the gap in r²SCAN of a compound with moments on an open d shell can be several times too narrow.", "The ground state leaves out spin–orbit coupling, which is strong on Ru, and can change or remove the moments, and with them the order and any gap."]}, "run_times": {"this_property": ["Our DFT code, r²SCAN single point with density of states, 2 runs (12 atoms, 5×5×5 k-mesh, 11×11×11 k-mesh for the density of states, spin-polarised): 37 s each on 16 vCPUs (AMD EPYC).", "Of these, the runs added for the analysis of the shells (methods run: r²SCAN) used 9.9 vCPU-minutes.", "Of these, the runs added for the analysis of the band edges (methods run: r²SCAN) used 9.9 vCPU-minutes.", "A calculation may also rest on runs that weren't added for it."]}}